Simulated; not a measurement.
{"formula": "FeUO4", "space_group": "Pca2_1", "property": "a calculation that gave no result", "of": {"calculation": "the phonons' Boltzmann equation", "settings": {"functional": "r2SCAN+U", "temperature": 300, "grain": 100}}, "method": {"name": "the phonons' Boltzmann equation, for the crystal as relaxed in r²SCAN+U (U = 2.5 eV on Fe and 1 eV on uranium)", "program": "dft"}, "notes": ["The remaining notes are on the crystal's structure and ground state.", "A real form can lie above another if it is made at high pressure or temperature. DFT can also misrank two forms, as r²SCAN puts rutile above anatase, and hcp Co above bcc.", "In our tests on oxides, the gap in r²SCAN with a U missed measured ones by 0.5 eV on average, and was about as often too wide as too narrow.", "With spin–orbit coupling a gap in r²SCAN+U is usually too narrow, so it needn't be nearer the real one than the gap without.", "r²SCAN+U can choose the wrong magnetic order, or give one to a crystal that really has none.", "With a U, an order of the d orbitals can distort a crystal far more than it really does."], "caution": "The crystal's structure or ground state is in some doubt; see the notes after the results.", "structure": {"cell": {"a": 11.923, "b": 4.888, "c": 5.258}, "sites": [["Fe", "4a", 0.1922, 0.2486, 0], ["U", "4a", 0.0759, 0.75, 0.4927], ["O", "4a", 0.0509, 0.4681, 0.8379], ["O", "4a", 0.0578, 0.0291, 0.1477], ["O", "4a", 0.1843, 0.9921, 0.6598], ["O", "4a", 0.1902, 0.4926, 0.3416]], "relaxed_in": "r²SCAN+U (U = 2.5 eV on Fe and 1 eV on uranium)", "starting_structure": "a measured one from the Crystallography Open Database"}, "ground_state": {"method": "r²SCAN+U", "program": "dft", "energy_above_hull_meV_per_atom": 114, "magnetic_order": "antiferromagnetic"}, "notes_on_the_results": {"notes": ["The conductivity isn't settled, since in 2 of the first 2 pairs of displaced supercells the electrons settled with other magnetic moments than the crystal's at rest.", "The remaining notes are on the crystal's structure and ground state.", "The crystal's relaxation began in space group Pbcn with 24 atoms in the primitive cell, and didn't keep that symmetry.", "Another structure of this formula, a measured one (COD 1008066) in space group Pbcn, lies 111 meV per atom below the crystal.", "The ground state's band edges weren't searched for again with spin–orbit coupling, so its gap with that may be too wide."]}, "run_times": {"this_calculation": ["Drawing of randomly displaced supercells: 4 s on 4 vCPUs (AMD EPYC).", "r²SCAN+U single point, 3 runs (spin-polarised): from 62 min (240 atoms, 4 k-points) to 5.5 h (144 atoms, 2×2×2 k-mesh) on 32 vCPUs, summing to 10 h.", "r²SCAN+U single point, with its SCF unconverged, 4 runs (spin-polarised): from 34 min (144 atoms, 2×2×2 k-mesh) to 2.1 h (240 atoms, 4 k-points) on 32 vCPUs (AMD EPYC), summing to 4.5 h.", "r²SCAN+U single point, out of memory (240 atoms, 4 k-points, spin-polarised): 3 s on 32 vCPUs (AMD EPYC).", "Together these used 475 vCPU-hours."]}}